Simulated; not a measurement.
{"formula": "MgCdTe2", "space_group": "R3m", "property": "surface energy and band edges", "of": {"face": "(0 1 -1 8)", "terminations": ["MgCdTe2, with MgCdTe2 at 2.29 Å beneath it as cut", "MgCdTe2, with MgCdTe2 at 2.29 Å beneath it as cut"]}, "method": {"name": "r²SCAN+rVV10 on a slab, with HSE06 for the band edges that are marked so", "program": "dft", "known_error": "In our tests on ten faces, ionisation energies were on average 0.4 eV off in HSE06 and 0.8 in r²SCAN, and up to 1.1 and 1.7 too low (MgO), and seven faces' affinities 0.3 and 0.4 eV off on average, and up to 0.9 and 1.2; the surface energy is untested."}, "notes": ["The cut breaks 3.4 Cd–Te (2.82 Å) and 3.4 Mg–Te (2.79 Å) bonds per nm², for the two new faces together.", "The slab's two sides end in the same planes, but their atoms may lie differently, so its energy and stress are their means, and any pair of numbers has one for each.", "The slab is bare and stoichiometric. A learned potential (PET-OMat) chose its cut and starting positions, from which r²SCAN+rVV10 relaxed it, with its middle held. A reconstruction may have been missed.", "The remaining notes are on the crystal's structure and ground state.", "The gap in r²SCAN+rVV10 is typically 20 to 30% too narrow, by our tests.", "With spin–orbit coupling a gap in r²SCAN+rVV10 is usually too narrow, so it needn't be nearer the real one than the gap without."], "values": {"mean_surface_energy_J_per_m2": 0.42, "ionisation_energy_eV": [5.77, 5.69], "electron_affinity_eV": [3.92, 3.84], "ionisation_energy_hse06_eV": [5.99, 5.92], "electron_affinity_hse06_eV": [3.77, 3.7], "mean_tensile_surface_stress_averaged_over_directions_N_per_m": 0.3, "outer_atoms_move_out_from_slab_middle_A": [{"Te": 0.22, "Cd": -0.6, "Mg": -0.54}, {"Te": 0.22, "Cd": -0.56, "Mg": -0.56}]}, "structure": {"cell": {"a": 4.585, "c": 22.399}, "sites": [["Mg", "3a", 0, 0, 0], ["Cd", "3a", 0, 0, 0.4986], ["Te", "3a", 0, 0, 0.3725], ["Te", "3a", 0, 0, 0.8755]], "relaxed_in": "r²SCAN+rVV10", "starting_structure": "a calculated one from the Alexandria database", "slab": {"atoms": 40, "thickness_A": 22.9, "surface_cell": {"a": 4.58, "b": 12.96, "gamma": 90.0}}}, "ground_state": {"method": "r²SCAN+rVV10", "program": "dft", "energy_above_hull_meV_per_atom": 2, "magnetic_order": "none"}, "notes_on_the_results": {"notes": ["The values leave out spin–orbit coupling, which takes the crystal's gap from 1.85 to 1.59 eV, and can move both band edges."]}, "run_times": {"this_property": ["The learned potential PET-OMat, first guess at the structure, which DFT may not use (4 atoms): 10 s on 4 vCPUs (AMD EPYC).", "The learned potential PET-OMat, screening and relaxations of candidate slabs, 4 runs (at most 128 atoms): from 20 s (1 face) to 2.5 min (12 faces) on 16 vCPUs (AMD EPYC), summing to 4.2 min.", "r²SCAN+rVV10 relaxation in a fixed cell, 6 runs (cell with vacuum): from 33 s (28 atoms, 8 k-points, 4 steps) to 58 s (56 atoms, 4 k-points, 7 steps) on 16 vCPUs, summing to 4.8 min.", "r²SCAN+rVV10 single point, 13 runs (cell with vacuum): from 21 s (40 atoms, 4 k-points) to 2.2 min (28 atoms, 72 k-points) on 16 vCPUs, summing to 11 min.", "r²SCAN+rVV10 single point, 7 runs: from 7 s (4 atoms, 99 k-points) to 57 s (4 atoms, 1,584 k-points) on 4 vCPUs (AMD EPYC), summing to 3.0 min.", "r²SCAN+rVV10 single point with band energies, 3 runs (cell with vacuum): from 74 s (40 atoms, 9 k-points, bands at 20 k-points) to 2.0 min (56 atoms, 9 k-points, bands at 14 k-points) on 16 vCPUs (AMD EPYC), summing to 4.8 min.", "r²SCAN+rVV10 single point with band energies (4 atoms, 64 k-points, bands at 1 k-point): 6 s on 4 vCPUs (AMD EPYC).", "HSE06 single point (4 atoms, 64 k-points): 8 s on 16 vCPUs (AMD EPYC).", "HSE06 single point, 2 runs (28 atoms, cell with vacuum): 6.7 min (3 k-points) and 12 min (4 k-points) on 16 vCPUs (AMD EPYC).", "HSE06 single point (40 atoms, 4 k-points, cell with vacuum): 23 min on 32 vCPUs (AMD EPYC).", "Together these used 24 vCPU-hours.", "These runs were for 5 cuts of its faces together."]}}